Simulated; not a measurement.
{"formula": "MnH2Br4", "space_group": "P-1", "property": "relaxed structure and formation energy", "method": {"name": "r²SCAN+U+rVV10 (U = 1.7 eV on Mn)", "program": "dft", "known_error": "On molecular and organic crystals with hydrogen in our tests, none with a Hubbard U, it put 14 formation energies 0.1 eV per atom below their measured enthalpies, and made volumes 5% too small, on average. Its competing phases and elements may have used any of our builds. Put on one zero, their energies agreed within 0.13 meV per atom in nine of ten, but about one magnetic run in fifty ended in another state."}, "notes": ["The hull is built from a list of measured and predicted phases of these elements, in the same method. Most of those were relaxed by a learned potential and then loosely by DFT, which in a few left the potential's cell as it was.", "The energies of the metals with a U, and of O₂, F₂ and Cl₂, each have a shift that is fitted to measured formation enthalpies.", "The formation energy leaves out zero-point energy, which matters with so much hydrogen.", "A label such as Br1 counts that element's sites, in the structure's order.", "The formation energy is relative to Mn's fitted energy, H₂ molecules and solid Br₂.", "Our list of phases has no other structure of this formula, so none was compared.", "Its gap is called direct or indirect in the zone of the magnetic cell, which is twice as large as the crystal's primitive cell and folds its bands.", "In our tests on five chlorides and bromides, the gap in r²SCAN with a U was up to 1.5 eV too narrow.", "r²SCAN+U+rVV10 can choose the wrong magnetic order, or give one to a crystal that really has none."], "caution": "Some of these results are doubtful; see the notes after them.", "structure": {"cell": {"a": 3.855, "b": 6.179, "c": 6.91, "alpha": 87.5, "beta": 89.78, "gamma": 94.03}, "sites": [["Mn", "1a", 0, 0, 0], ["H", "2i", 0.2134, 0.4416, 0.2512], ["Br", "2i", -0.0014, 0.2524, 0.3292], ["Br", "2i", 0.5265, 0.2376, 0.8346]], "relaxed_in": "r²SCAN+U+rVV10 (U = 1.7 eV on Mn)", "before_relaxation": {"source": "a calculated one from the Alexandria database", "space_group": "P-1", "cell": {"a": 3.904, "b": 6.464, "c": 7.73, "alpha": 93.25, "beta": 99.25, "gamma": 98.51}, "sites": [["Mn", "1a", 0, 0, 0], ["H", "2i", 0.3023, 0.4845, 0.2258], ["Br", "2i", 0.1408, 0.2934, 0.2988], ["Br", "2i", 0.4982, 0.2008, 0.8469]]}}, "values": {"formation_energy_eV_per_atom": -0.662, "energy_above_hull_meV_per_atom": 29, "band_gap_eV": 3.58, "gap_is_direct": true, "least_direct_gap_eV": 3.58, "density_g_per_cm3": 3.81, "volume_Å3_per_atom": 23.43, "magnetic_order": "antiferromagnetic", "kind_of_order_is_decided_in_this_method": true, "net_moment_μB_per_formula_unit": 0.0, "dimensions_of_bonding": 1, "is_polar": false, "nearest_neighbours_Å": {"H–Br": 1.47, "Mn–Br": 2.65}, "neighbours": {"Mn": "6 Br (4 at 2.65 and 2 at 2.81 Å) [MnBr₆ octahedron, angles 86 to 94°]", "H": "1 Br at 1.47 Å, facing 1 Br at 2.21 Å (Br–H···Br 169°)", "Br1": "1 H at 1.47 Å and 1 Mn at 2.81 Å", "Br2": "1 H at 2.21 Å (bonded to another atom) and 2 Mn at 2.65 Å (Mn–Br–Mn 93°)"}, "shortest_distances_of_other_pairs_Å": {"Mn–Mn": 3.85}, "lowest_mixture_of_other_formulas": [{"formula": "HBr", "space_group": "Cmc2_1", "share_of_atoms": 0.571, "formation_energy_eV_per_atom": -0.264, "structure_is_from": "the Materials Project"}, {"formula": "MnBr2", "space_group": "P-3m1", "share_of_atoms": 0.429, "formation_energy_eV_per_atom": -1.259, "structure_is_from": "the Materials Project"}], "energy_above_that_mixture_meV_per_atom": 29}, "notes_on_the_results": {"notes": ["DFT reaches this structure both by itself and after a learned potential has taken the relaxation's first steps. No distortion of lower symmetry was looked for, except any that an order of spins or orbitals brings, so the crystal may be unstable against one.", "The crystal's relaxation moved far from the starting structure.", "Through its 6 Br, Mn shares edges with 2 Mn.", "The strongest bonds, judged by their lengths, form chains, and the shortest contact between those is H–Br at 2.21 Å. Between atoms other than H it is Br–Br at 3.66 Å.", "Occupations of the d shells' natural orbitals, out of 1 for each spin, with U = 1.7 eV on Mn: Mn, majority 1.00 × 5 and minority 0.11, 0.08, 0.02 × 3."]}, "run_times": {"relaxation_and_ground_state": ["The learned potential PET-OMat, first guess at the structure, which DFT may not use (7 atoms): 12 s on 4 vCPUs (AMD EPYC).", "r²SCAN+U+rVV10 single point, 6 runs (7 atoms, spin-polarised): from 12 s (60 k-points, light settings) to 18 s (48 k-points) on 4 vCPUs (Intel Xeon), summing to 87 s.", "r²SCAN+U+rVV10 single point, 15 runs (spin-polarised, light settings): from 3 s (14 atoms, 30 k-points) to 13 s (28 atoms, 18 k-points) on 16 vCPUs, summing to 93 s.", "r²SCAN+U+rVV10 relaxation, 7 runs (spin-polarised): from 6 s (7 atoms, 40 k-points, 2 steps) to 27 s (7 atoms, 240 k-points, 2 steps) on 16 vCPUs (Intel Xeon), summing to 1.9 min.", "r²SCAN+U+rVV10 single point with band energies, 2 runs (14 atoms, 126 k-points, spin-polarised): 6 s (bands at 14 k-points) and 25 s (bands at 118 k-points) on 16 vCPUs.", "Together these used 70 vCPU-minutes."]}}